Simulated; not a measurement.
{"formula": "LiLuW2O8", "space_group": "P2/c", "property": "spin–orbit splittings at the band edges", "method": {"name": "r²SCAN with spin–orbit coupling", "program": "our DFT code", "known_error": "In our tests on 11 semiconductors with no atom heavier than tellurium, r²SCAN's split-off energies were typically 5% under the measured ones (in Carrier and Wei, arXiv:cond-mat/0403409), while its gaps are usually too narrow, and its spin splittings have had only one test against measurement (Sakano et al., arXiv:1205.3005)."}, "notes": ["The bands, and so the gap, were made self-consistent with spin–orbit coupling, with no atom moved.", "The crystal has an inversion, which with time reversal keeps every level twofold, so no band's spins are split.", "r²SCAN puts lutetium's filled 4f level too high, so it may form the valence top here or mix into it, where a real crystal's doesn't.", "Coordinates of k are in the reciprocal axes of the conventional cell.", "The remaining notes are on the crystal's structure and ground state.", "In a wide-gap oxide of Ti, V, Nb, Ta, Mo or W, the gap in r²SCAN is typically 0 to 15% below the measured edge of absorption, by our tests."], "values": {"r²SCAN_gap_without_the_coupling_eV": 4.02, "r²SCAN_gap_with_the_coupling_eV": 3.97, "valence_top_at": "near k = (0.4, 0, −0.31)", "conduction_bottom_at": "zone-boundary point k = (0, 0.5, 0)", "valence_spin_splitting_meV": 0, "valence_spin_splitting_coefficient_α_eV_Å": 0, "conduction_spin_splitting_meV": 0, "conduction_spin_splitting_coefficient_α_eV_Å": 0}, "structure": {"cell": {"a": 4.96, "b": 5.863, "c": 10.825, "beta": 115.05}, "sites": [["Li", "2e", 0, 0.2271, 0.25], ["Lu", "2f", 0.5, 0.8178, 0.25], ["W", "4g", 0.2654, 0.32, 0.0153], ["O", "4g", 0.1575, 0.3934, 0.5983], ["O", "4g", 0.2283, 0.1258, 0.1335], ["O", "4g", 0.2809, 0.136, 0.8865], ["O", "4g", 0.3446, 0.4056, 0.3885]], "relaxed_in": "r²SCAN", "starting_structure": "a calculated one from the Materials Project"}, "ground_state": {"method": "r²SCAN", "program": "our DFT code", "energy_above_hull_meV_per_atom": 0, "magnetic_order": "none"}, "notes_on_the_results": {"notes": ["Without the coupling, neither edge is a threefold level that lies clear of the other bands, so no split-off energy is given.", "The remaining notes are on the crystal's structure and ground state.", "An estimate puts this formula's other structure higher. It rests on a stored DFT result in VASP's r²SCAN, shifted by a fit to the scale of our DFT code's r²SCAN. Only the shift depends on a structure that a learned potential relaxed."]}, "run_times": {"this_property": ["Our DFT code, r²SCAN+SOC single point with band energies (24 atoms, 36 k-points, with a search for the band edges over many further k-points): 24 s on 16 vCPUs (AMD EPYC)."]}}